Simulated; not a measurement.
{"formula": "HfTi3N4", "space_group": "Cmmm", "property": "orbital make-up of the electronic states", "method": {"name": "r²SCAN, with Löwdin's projections of the states", "program": "our DFT code", "known_error": "In our tests on 61 crystals, our DFT code and VASP agreed within 0.05 eV on a centre and 1 point on a share nine times in ten, but another choice of orbitals often changes a share by 10 to 60% of itself, and typically moves a centre by 0.1 eV, or by 0.3 for an early metal's d and 0.7 for a metal's p."}, "notes": ["Our DFT code projects the states on free atoms' orbitals, made orthogonal by Löwdin's method, and our own script averages over energy, so counts and shares are approximate.", "A shell's centre is the mean energy of the middle 80% of its filled states, over all its element's atoms, and its marks are the means around their 10% and 90% points. Its count includes its share of the bonds, so a formally empty shell has one too.", "What a shell has below the lowest energy that is counted, as in the 2s bands of N, O and F, is left out, so its count can be short.", "Energies are from the Fermi level, and states are counted down to −12 eV. A shell may have gaps between its marks, so its centre is a mean and needn't be a level. Weight in a distant band can pull a mark far out, and the centre too.", "Densities of states are of both spins, and are converged to about 5%, except beside narrow peaks and in dips. Those at the Fermi level are averaged over about 0.1 eV, so beside a steep edge they take in its tail.", "The rest of the states lies in shells that aren't named, such as most elements' outer s, or in no orbital, as between the atoms. Most metals' empty p shells aren't projected on, so their neighbours' counts and shares take in part of that weight.", "These states are calculated without spin–orbit coupling, which would split Hf 5d."], "values": {"filled_shells": {"Hf 5d": {"electrons_per_atom": 2.3, "centre_eV": -5.16, "lower_mark_eV": -7.5, "upper_mark_eV": -0.9}, "Ti 3d": {"electrons_per_atom": 2.5, "centre_eV": -3.85, "lower_mark_eV": -6.8, "upper_mark_eV": -0.3}, "N 2p": {"electrons_per_atom": 4.2, "centre_eV": -5.57, "lower_mark_eV": -7.3, "upper_mark_eV": -3.8}}, "states_at_the_fermi_level_per_eV_per_atom": 0.41, "mean_states_per_eV_per_atom_in_ranges_from_the_fermi_level": {"−1.5 to 0 eV": 0.26, "−0.3 to 0 eV": 0.37, "0 to 0.3 eV": 0.46, "0 to 1.5 eV": 0.66}, "shares_at_the_fermi_level_percent": {"Ti 3d": 76, "N 2p": 13, "Hf 5d": 9, "the rest": 2}, "states_at_the_fermi_level_per_eV_per_atom_of_its_element": {"Hf 5d": 0.28, "Ti 3d": 0.84, "N 2p": 0.11}}, "structure": {"cell": {"a": 6.098, "b": 8.631, "c": 3.06}, "sites": [["Hf", "2a", 0, 0, 0], ["Ti", "2b", 0.5, 0, 0], ["Ti", "4f", 0.25, 0.25, 0.5], ["N", "4h", 0.2571, 0, 0.5], ["N", "4i", 0, 0.2537, 0]], "relaxed_in": "r²SCAN", "starting_structure": "a calculated one from the Alexandria database"}, "ground_state": {"method": "r²SCAN", "program": "our DFT code", "energy_above_hull_meV_per_atom": 31, "magnetic_order": "none"}, "notes_on_the_results": {"notes": ["Within 1.5 eV of the Fermi level the density of states, per eV and atom and averaged over about 0.1 eV, is highest (1.09) at the upper end of that range. Within 1.5 eV of the Fermi level it is lowest (0.14) at the lower end of that range."]}, "run_times": {"this_property": ["Our DFT code, r²SCAN single point with density of states (8 atoms, 588 k-points, 3,549-point k-mesh for the density of states): 13 s on 16 vCPUs (AMD EPYC)."]}}